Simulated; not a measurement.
{"formula": "Cr4OF11", "space_group": "P-1", "property": "relaxed structure and formation energy", "method": {"name": "r²SCAN+U (U = 1 eV on Cr)", "program": "dft", "known_error": "On oxides and halides with a U in our tests, it missed measured formation enthalpies by 0.03 eV per atom and volumes by 1% on average. Its competing phases and elements may have used any of our builds. Put on one zero, their energies agreed within 0.13 meV per atom in nine of ten, but about one magnetic run in fifty ended in another state."}, "notes": ["A learned potential took the relaxation's first steps, and DFT finished it. No distortion of lower symmetry was looked for, except any that an order of spins or orbitals brings, so the crystal may be unstable against one.", "The hull is built from a list of measured and predicted phases of these elements, in the same method. Most of those were relaxed by a learned potential and then loosely by DFT, which in a few left the potential's cell as it was.", "The energies of the metals with a U, and of O₂, F₂ and Cl₂, each have a shift that is fitted to measured formation enthalpies.", "In our tests on fluorides of Cr and Co, the method favoured the metal's higher valence by about 0.2 eV per metal atom, which bears on the energy above the hull.", "A label such as Cr1 counts that element's sites, in the structure's order.", "The formation energy is relative to Cr's fitted energy, O₂'s fitted energy and F₂'s fitted energy.", "In our tests on five chlorides and bromides, the gap in r²SCAN with a U was up to 1.5 eV too narrow. We have tested no fluoride, whose gap may be several eV too narrow.", "r²SCAN+U can choose the wrong magnetic order, or give one to a crystal that really has none."], "caution": "Some of these results are doubtful; see the notes after them.", "structure": {"cell": {"a": 4.929, "b": 5.218, "c": 16.343, "alpha": 84.72, "beta": 81.33, "gamma": 61.81}, "sites": [["Cr", "1a", 0, 0, 0], ["Cr", "1h", 0.5, 0.5, 0.5], ["Cr", "2i", 0.111, 0.141, 0.6284], ["Cr", "2i", 0.2406, 0.2727, 0.2548], ["Cr", "2i", 0.3796, 0.3675, 0.8734], ["O", "2i", 0.1948, 0.5659, 0.3132], ["F", "2i", 0.0585, 0.6838, 0.9369], ["F", "2i", 0.0919, 0.0988, 0.346], ["F", "2i", 0.0882, 0.72, 0.4698], ["F", "2i", 0.1655, 0.5229, 0.7776], ["F", "2i", 0.1566, 0.1504, 0.9039], ["F", "2i", 0.3036, 0.9488, 0.1895], ["F", "2i", 0.3452, 0.3453, 0.5958], ["F", "2i", 0.3424, 0.9675, 0.7196], ["F", "2i", 0.41, 0.7809, 0.0305], ["F", "2i", 0.4006, 0.41, 0.1566], ["F", "2i", 0.4361, 0.8169, 0.5633]], "relaxed_in": "r²SCAN+U (U = 1 eV on Cr)", "before_relaxation": {"source": "a calculated one from the Alexandria database", "space_group": "P-1", "cell": {"a": 5.09, "b": 5.329, "c": 16.873, "alpha": 84.27, "beta": 81.33, "gamma": 61.48}, "sites": [["Cr", "1a", 0, 0, 0], ["Cr", "1h", 0.5, 0.5, 0.5], ["Cr", "2i", 0.1133, 0.1392, 0.628], ["Cr", "2i", 0.2406, 0.2709, 0.2544], ["Cr", "2i", 0.3797, 0.3674, 0.8735], ["O", "2i", 0.1886, 0.5657, 0.3131], ["F", "2i", 0.0682, 0.6835, 0.937], ["F", "2i", 0.0881, 0.0979, 0.3437], ["F", "2i", 0.0959, 0.7172, 0.4674], ["F", "2i", 0.1584, 0.524, 0.7802], ["F", "2i", 0.1601, 0.1517, 0.9064], ["F", "2i", 0.3119, 0.9488, 0.1896], ["F", "2i", 0.3419, 0.3443, 0.5934], ["F", "2i", 0.3492, 0.9667, 0.7174], ["F", "2i", 0.4022, 0.7833, 0.033], ["F", "2i", 0.403, 0.413, 0.1589], ["F", "2i", 0.4279, 0.817, 0.5632]]}}, "values": {"formation_energy_eV_per_atom": -2.893, "energy_above_hull_meV_per_atom": 28, "band_gap_eV": 1.04, "density_g_per_cm3": 3.93, "volume_Å3_per_atom": 11.44, "magnetic_order": "ferromagnetic", "kind_of_order_is_decided_in_this_method": false, "net_moment_μB_per_formula_unit": 11.0, "dimensions_of_bonding": 3, "is_polar": false, "nearest_neighbours_Å": {"Cr–O": 1.78, "Cr–F": 1.9}, "neighbours": {"Cr1, Cr2 and Cr5": "6 F at 1.90 to 1.92 Å [CrF₆ octahedron]", "Cr3 and Cr4": "1 O at 1.78 Å and 5 F at 1.90 to 1.96 Å [CrOF₅ octahedron, angles 86 to 94°]", "O": "2 Cr at 1.78 Å (138° apart)", "F1, F2, F3, F4, F5, F6, F7, F8, F9, F10 and F11": "2 Cr at 1.90 to 1.96 Å (139 to 142° apart)"}, "shortest_distances_of_other_pairs_Å": {"Cr–Cr": 3.33}, "lowest_mixture_of_other_formulas": [{"formula": "CrF3", "space_group": "R-3c", "share_of_atoms": 0.917, "formation_energy_eV_per_atom": -3.044, "structure_is_from": "the Materials Project"}, {"formula": "Cr5O12", "space_group": "Pbcn", "share_of_atoms": 0.071, "formation_energy_eV_per_atom": -1.84, "structure_is_from": "the Materials Project"}, {"formula": "O2", "share_of_atoms": 0.013}], "energy_above_that_mixture_meV_per_atom": 28}, "notes_on_the_results": {"notes": ["Through their 6 F, Cr1, Cr2 and Cr5 each share corners with 6 Cr (Cr–F–Cr 139 to 142°). Through their 1 O and 5 F, Cr3 and Cr4 each share corners with 6 Cr (Cr–O/F–Cr 138 to 142°).", "Another structure of this formula, one from the Materials Project in space group C2, lies 1 meV per atom below the crystal, which counts as a tie, and has nearly the same volume.", "The magnetic order is undecided, since the runs disagree on how the lowest states rank.", "Occupations of the d shells' natural orbitals, out of 1 for each spin, with U = 1 eV on Cr: Cr1, majority 0.97 × 3, 0.24 × 2 and minority 0.19 × 2, 0.08 × 3; Cr2, majority 0.97 × 3, 0.24, 0.23 and minority 0.19 × 2, 0.08 × 3; Cr3, majority 0.97, 0.96, 0.79, 0.34, 0.25 and minority 0.24, 0.20, 0.11 × 2, 0.08; Cr4, majority 0.97, 0.96, 0.79, 0.34, 0.25 and minority 0.24, 0.20, 0.11 × 2, 0.09. Other sites are left out.", "The electrons with a U may settle in several states, and this is the lowest that a search found in this cell.", "Whether the band gap is direct is left open, since the calculated cell is nearly 4 copies of a smaller one, whose bands it folds together."]}, "run_times": {"relaxation_and_ground_state": ["The learned potential PET-OMat, first guess at the structure, which DFT may not use (32 atoms): 9 s on 4 vCPUs (AMD EPYC).", "r²SCAN+U single point, 59 runs: from 6 s (32 atoms, 16 k-points, spin-polarised, light settings) to 73 s (32 atoms, 112 k-points, spin-polarised) on 16 vCPUs, summing to 27 min.", "r²SCAN+U search for the lowest filling of the orbitals, 2 runs (32 atoms, 9 k-points, spin-polarised, light settings): 19 to 59 s each on 4 vCPUs (AMD EPYC).", "r²SCAN+U relaxation, 4 runs (spin-polarised): from 45 s (32 atoms, 30 k-points, 6 steps) to 7.5 min (64 atoms, 30 k-points, 12 steps) on 16 vCPUs (Intel Xeon), summing to 15 min.", "r²SCAN+U single point with band energies, 2 runs (32 atoms, 112 k-points, spin-polarised): 70 s (bands at 99 k-points) and 86 s (bands at 52 k-points) on 16 vCPUs (Intel Xeon).", "Together these used 12 vCPU-hours."]}}